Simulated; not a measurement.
{"formula": "NbSe3", "space_group": "P2_1/m", "property": "relaxed structure and ground state", "method": {"name": "PBE+D3", "program": "dft", "in_general": "The crystal is relaxed with density functional theory in a plane-wave PAW code, using PBE+D3, with spin. That is PBE, a GGA functional, with the D3(BJ) correction for dispersion forces. DFT starts from a learned potential's guess (PET-MAD or PET-OMat) where that lies near the starting structure, and from the starting structure too where the guess goes far. A few collinear magnetic orders are tried wherever a moment survives, and the relaxation keeps the starting symmetry unless such an order lowers it. All this is at 0 K, for perfectly ordered crystals, without zero-point energy, spin–orbit coupling or a Hubbard U."}, "structure": {"cell": {"a": 9.921, "b": 3.458, "c": 15.354, "beta": 107.93}, "sites": [["Nb", "2e", 0.0392, 0.25, 0.3817], ["Nb", "2e", 0.329, 0.25, 0.0375], ["Nb", "2e", 0.3898, 0.25, 0.7074], ["Se", "2e", 0.1251, 0.25, 0.5678], ["Se", "2e", 0.3997, 0.25, 0.2246], ["Se", "2e", 0.4622, 0.25, 0.905], ["Se", "2e", 0.575, 0.25, 0.4134], ["Se", "2e", 0.7471, 0.25, 0.5844], ["Se", "2e", 0.7807, 0.25, 0.2507], ["Se", "2e", 0.8327, 0.25, 0.0796], ["Se", "2e", 0.8458, 0.25, 0.9246], ["Se", "2e", 0.9324, 0.25, 0.7405]], "relaxed_in": "PBE+D3", "starting_structure": "a measured one from the Crystallography Open Database", "before_relaxation": {"space_group": "P2_1/m", "cell": {"a": 10.009, "b": 3.48, "c": 15.497, "beta": 108.04}, "sites": [["Nb", "2e", 0.0347, 0.25, 0.3815], ["Nb", "2e", 0.3329, 0.25, 0.0387], ["Nb", "2e", 0.3897, 0.25, 0.7059], ["Se", "2e", 0.1244, 0.25, 0.5665], ["Se", "2e", 0.4029, 0.25, 0.2241], ["Se", "2e", 0.4613, 0.25, 0.9054], ["Se", "2e", 0.5775, 0.25, 0.4131], ["Se", "2e", 0.7533, 0.25, 0.5877], ["Se", "2e", 0.7785, 0.25, 0.2512], ["Se", "2e", 0.8312, 0.25, 0.0755], ["Se", "2e", 0.842, 0.25, 0.9246], ["Se", "2e", 0.9355, 0.25, 0.739]]}}, "values": {"volume_Å3_per_atom": 20.88, "density_g_per_cm3": 6.56, "formation_energy_eV_per_atom": -0.7, "band_gap_eV": 0.0, "magnetic_order": "none"}, "measured": ["Measured at 145 K: a = 10.009 Å, b = 3.480 Å, c = 15.497 Å and β = 108.04° (Hodeau et al., Journal of Physics C Solid State Physics, 1978; COD 1009037). The relaxed volume is 2.4% smaller. In the measured cell, the relaxed fractional coordinates put every atom within 0.07 Å of its measured place."], "notes_on_the_results": {"notes": ["Relaxed NbSe₃: space group P2_1/m, 24 atoms in the primitive cell, 20.88 Å³ per atom, 6.56 g/cm³", "Neighbours: Nb1 and Nb2 have 8 Se at 2.63 to 2.75 Å. Nb3 has 8 Se at 2.63 to 2.89 Å. Se1 and Se3 have 4 Nb at 2.63 to 2.89 Å. Se2 and Se6 have 3 Nb at 2.63 to 2.74 Å and 1 Se at 2.83 to 2.88 Å. Se4 and Se5 have 2 Nb at 2.64 to 2.66 Å and 2 Se at 2.53 to 2.88 Å. Se7 has 2 Se at 2.42 and 2.83 Å and 2 Nb at 2.65 Å. Se8 and Se9 have 1 Se at 2.42 to 2.53 Å and 2 Nb at 2.63 to 2.64 Å. The shortest Nb–Nb distance is 3.46 Å.", "The strongest bonds, judged by their lengths, form layers, and the shortest contact between those is Se–Se at 3.20 Å.", "DFT ends in this structure both from the starting structure and from a learned potential's guess.", "Formation energy: −0.700 eV per atom, from bcc Nb (space group Im-3m) and trigonal Se (space group P3_121).", "Magnetism: no moments. No lower state came from starting with parallel spins.", "Band gap (PBE+D3): none, so it is a metal. The density of states at the Fermi level, averaged over about 0.1 eV, is 0.19 per eV per atom."]}, "run_times": {"this_calculation": ["The learned potential PET-MAD, first guess at the structure, which DFT may not use (24 atoms): 16 s on 4 vCPUs (AMD EPYC).", "PBE+D3 single point, 3 runs (24 atoms): from 15 s (60 k-points, light settings) to 29 s (24 k-points, spin-polarised) on 4 vCPUs (AMD EPYC), summing to 71 s.", "PBE+D3 single point, 2 runs (24 atoms, 60 k-points, spin-polarised, light settings): 15 to 18 s each on 16 vCPUs (Intel Xeon).", "PBE+D3 relaxation, 3 runs (24 atoms): from 19 s (30 k-points, 6 steps) to 2.1 min (192 k-points, 6 steps) on 16 vCPUs, summing to 4.1 min.", "PBE+D3 single point with band energies (24 atoms, 96 k-points, bands at 159 k-points): 93 s on 16 vCPUs (Intel Xeon).", "s-dftd3, D3 dispersion energies at several volumes (24 atoms): 2 s on 4 vCPUs (AMD EPYC).", "Together these used 1.8 vCPU-hours."]}}